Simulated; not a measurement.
{"material": "amorphous Ge₄₇Se₄₀Te₁₃", "family": "selector and phase-change alloys", "design": {"base": "Ge", "second": "Te", "second_percent": 13, "third": "Se", "third_percent": 40, "fourth": null, "fourth_percent": 0}, "nominal_atomic_percent": {"Ge": 47.0, "Se": 40.0, "Te": 13.0}, "method": "One cell of this glass, which learned potentials quenched from the melt and DFT then relaxed. One cell's values scatter about the glass's. The melts were cooled under a load, which was chosen to bring six trial glasses near their measured densities. So fast a quench leaves more disorder than a real glass has, and the composition may really crystallise or unmix. VASP then calculated the cells in r²SCAN+rVV10 at one k-point, without spin. A cell counts as relaxed if no force is over 0.15 eV/Å. A learned potential proposes how the ions follow a strain or a field, and directions in which it slides are pinned. That can leave one cell's modulus a fifth too high. The moduli are Voigt's averages, an upper bound. Neighbours are counted within 0.4 Å of the sum of their covalent radii but not across four-membered rings, and their means are over the atoms. The mean bond length averages each kind of bond's median. The formation energy is from the elements' crystals and molecules, whose runs had their own cutoff and k-meshes, with no correction. The electrons' responses are plain r²SCAN's. The spectrum is of independent electrons on a finer mesh, with the empty bands raised by HSE06's shift. Tauc's line is fitted where α is 100,000 to 400,000 per cm. The index is at 1550 nm, from that spectrum alone. The index leaves out the defects' absorption, below the Tauc gap or under 0.25 eV in r²SCAN. A nearly gapless cell's index can be a fifth from the others'.", "check_against_measurements": {"summary": "Against measurements on chalcogenide films and glasses, this method's mean error, and its root-mean-square error in a change, were: density 3% low and 4% (32 cases, and 1 with no value); Young's modulus 14% low and 20% (32 cases); index 7% high and 11% (18 cases); dielectric constant κ 4% high and 24% (8 cases, and 2 with no value); Tauc gap 22% low and 29% (27 cases). Over amorphous materials of all sorts, they were 1% high and 2% for 50 bond lengths, and 1% high and 13% for 53 coordination numbers. Between like materials the Tauc gap did no better than predicting no change. There were too few cases to judge dielectric constant κ. No formation energy or thermal conductivity was compared.", "properties": {"density": {"bar": "met", "least_change_taken_as_resolved": "10%"}, "Young's modulus": {"bar": "missed, with an error in a change of 20%, against a bar of 13% and 44% for predicting no change", "least_change_taken_as_resolved": "22%"}, "refractive index": {"bar": "missed, with an error in a change of 11%, against a bar of 3.5% and 22% for predicting no change", "least_change_taken_as_resolved": "13%"}, "mean bond length": {"bar": "missed, with an error in a change of 2.7% among films, against a bar of 2% and 22% for predicting no change", "least_change_taken_as_resolved": "4%"}, "mean coordination number": {"bar": "missed, with an error in a change of 13% (15% among films), against a bar of 10% and 69% for predicting no change", "least_change_taken_as_resolved": "17%"}}, "failed": {"Tauc gap, between like materials": "an error in a change of 29%, against a bar of 9% and 24% for predicting no change"}}, "atoms_in_the_cell": {"Ge": 47, "Se": 40, "Te": 13}, "density_g_per_cm3": 4.852, "youngs_modulus_gpa": 22.313, "mean_coordination": 2.88, "mean_bond_length_angstrom": 2.556, "formation_energy_ev_per_atom": -0.084, "bulk_modulus_gpa": 18.022, "shear_modulus_gpa": 8.624, "failures": [], "structure_from_the_learned_potential": {"cubic_cell_side_angstrom": 14.018, "positions_angstrom": {"Ge": [[3.447, 8.072, 9.556], [13.944, 8.3, 7.609], [11.603, 9.218, 1.226], [2.494, 10.654, 7.053], [13.108, 12.02, 2.309], [0.632, 13.668, 13.398], [13.208, 7.008, 5.567], [13.184, 7.718, 10.063], [12.68, 1.702, 9.746], [9.964, 9.522, 9.893], [5.871, 5.927, 9.146], [5.213, 12.306, 6.596], [12.088, 5.789, 11.386], [2.653, 4.895, 4.984], [11.791, 0.209, 2.169], [7.766, 12.014, 1.829], [4.868, 9.972, 1.093], [0.361, 2.995, 11.108], [2.094, 0.179, 2.409], [2.432, 0.078, 10.592], [11.188, 11.674, 5.725], [10.297, 5.072, 4.044], [12.965, 2.994, 5.405], [3.795, 8.98, 5.566], [7.522, 9.767, 5.068], [3.11, 6.736, 1.839], [2.22, 10.88, 1.39], [4.001, 1.867, 7.487], [13.455, 12.509, 9.966], [2.678, 2.386, 5.351], [4.991, 4.204, 3.256], [6.234, 6.985, 13.617], [2.036, 5.645, 12.175], [7.709, 2.126, 7.336], [9.034, 3.854, 11.152], [8.631, 10.221, 13.033], [8.635, 11.845, 7.731], [6.176, 4.424, 13.603], [6.585, 8.287, 1.674], [9.676, 0.043, 12.13], [7.817, 2.476, 0.134], [9.909, 0.906, 6.005], [8.834, 7.429, 10.568], [7.478, 3.965, 3.121], [6.114, 1.469, 11.102], [5.873, 10.89, 8.733], [0.117, 6.985, 3.235]], "Se": [[12.316, 0.124, 11.712], [9.863, 9.641, 7.56], [8.116, 1.497, 9.825], [5.352, 11.009, 4.487], [11.992, 3.596, 3.295], [3.362, 10.582, 9.33], [6.438, 11.326, 13.749], [9.047, 5.493, 2.041], [0.092, 10.668, 7.272], [3.839, 1.192, 3.577], [11.226, 4.091, 9.949], [12.222, 10.13, 3.475], [4.285, 3.937, 0.922], [10.639, 13.33, 7.842], [5.904, 0.653, 6.275], [10.851, 6.932, 5.437], [2.169, 7.446, 7.505], [11.836, 13.912, 4.637], [10.012, 2.418, 13.205], [8.345, 5.78, 8.916], [1.51, 12.097, 11.489], [6.59, 0.628, 13.26], [8.687, 12.013, 5.176], [12.454, 6.928, 1.584], [2.086, 1.701, 12.319], [1.278, 4.902, 2.907], [12.081, 9.663, 10.933], [0.559, 1.248, 5.414], [1.565, 4.684, 9.949], [1.825, 8.622, 3.055], [4.768, 13.741, 10.15], [8.04, 1.747, 2.37], [3.045, 13.215, 0.466], [8.817, 11.376, 10.796], [2.92, 12.943, 6.554], [4.021, 8.13, 13.649], [8.439, 4.238, 5.27], [11.219, 2.775, 6.93], [1.305, 12.153, 3.481], [0.871, 0.439, 8.851]], "Te": [[0.261, 4.857, 6.629], [5.125, 3.889, 11.237], [13.642, 4.572, 13.175], [5.842, 8.505, 7.4], [9.92, 6.49, 12.754], [13.741, 10.756, 0.078], [6.528, 8.272, 11.358], [8.74, 9.416, 2.487], [5.414, 6.924, 3.567], [10.011, 12.332, 0.304], [1.271, 8.183, 11.503], [0.106, 1.619, 1.65], [5.629, 4.038, 7.096]]}}, "structure_relaxed_by_dft": {"cubic_cell_side_angstrom": 14.123, "positions_angstrom": {"Ge": [[3.614, 8.102, 9.694], [0.018, 8.269, 7.724], [11.717, 9.276, 1.227], [2.572, 10.687, 7.271], [13.128, 12.172, 2.304], [0.686, 13.803, 13.586], [13.289, 7.03, 5.663], [13.334, 7.724, 10.128], [12.779, 1.705, 9.83], [10.074, 9.558, 9.867], [5.888, 5.923, 9.252], [5.267, 12.351, 6.718], [12.175, 5.77, 11.348], [2.617, 4.969, 5.155], [11.818, 0.265, 2.093], [7.706, 12.181, 1.703], [4.952, 10.068, 0.978], [0.389, 3.009, 11.153], [2.048, 0.21, 2.48], [2.447, 0.066, 10.71], [11.297, 11.913, 5.743], [10.379, 5.122, 4.113], [13.058, 2.994, 5.398], [3.798, 9.044, 5.672], [7.595, 9.879, 5.08], [3.041, 6.752, 1.781], [2.175, 10.981, 1.415], [3.962, 1.766, 7.606], [13.517, 12.64, 10.136], [2.693, 2.426, 5.466], [5.087, 4.185, 3.264], [6.302, 7.047, 13.698], [2.096, 5.616, 12.228], [7.713, 2.146, 7.382], [9.023, 3.889, 11.235], [8.808, 10.274, 13.099], [8.711, 11.956, 7.664], [6.248, 4.468, 13.693], [6.607, 8.359, 1.673], [9.865, 0.051, 12.195], [7.852, 2.5, 0.127], [9.913, 1.03, 5.979], [8.936, 7.449, 10.534], [7.57, 4.048, 3.095], [6.113, 1.476, 11.197], [5.998, 10.898, 8.815], [0.107, 7.031, 3.316]], "Se": [[12.449, 0.208, 11.917], [10.058, 9.745, 7.542], [8.109, 1.546, 9.889], [5.388, 11.109, 4.578], [12.078, 3.667, 3.304], [3.539, 10.635, 9.544], [6.555, 11.375, 13.667], [9.151, 5.607, 2.089], [0.162, 10.65, 7.568], [3.815, 1.227, 3.623], [11.237, 4.074, 9.981], [12.211, 10.296, 3.494], [4.367, 3.908, 0.919], [10.649, 13.525, 7.847], [5.905, 0.624, 6.362], [10.921, 6.935, 5.583], [2.268, 7.453, 7.671], [11.85, 0.035, 4.591], [10.042, 2.448, 13.288], [8.371, 5.759, 8.944], [1.487, 12.199, 11.602], [6.572, 0.686, 13.376], [8.801, 12.141, 5.12], [12.571, 6.983, 1.633], [2.085, 1.721, 12.427], [1.294, 4.944, 3.025], [12.175, 9.655, 10.965], [0.561, 1.262, 5.454], [1.606, 4.67, 9.969], [1.792, 8.659, 3.019], [4.797, 13.778, 10.351], [8.127, 1.803, 2.375], [3.064, 13.339, 0.553], [9.01, 11.424, 10.856], [2.949, 12.979, 6.654], [4.095, 8.17, 13.716], [8.492, 4.271, 5.293], [11.319, 2.839, 6.945], [1.2, 12.266, 3.5], [0.874, 0.409, 8.953]], "Te": [[0.245, 4.837, 6.703], [5.162, 3.92, 11.315], [13.735, 4.625, 13.178], [5.849, 8.516, 7.441], [10.098, 6.57, 12.736], [13.814, 10.895, 0.062], [6.656, 8.321, 11.424], [8.72, 9.583, 2.51], [5.327, 6.951, 3.507], [10.062, 12.454, 0.282], [1.323, 8.168, 11.58], [0.07, 1.674, 1.651], [5.633, 4.008, 7.213]]}}, "run_times": ["melt and quench on a learned NEP in LAMMPS, and an anneal on PET-MAD-S 1.6, 6 runs (100 atoms): 1,014 to 1,205 s each on 4 vCPUs (AMD EPYC).", "r²SCAN+rVV10 relaxation in VASP, 6 runs (100 atoms): 437 to 1,253 s each on 16 vCPUs (AMD EPYC, Intel Xeon).", "r²SCAN response to a field in VASP, 4 runs (100 atoms): 1,937 to 5,992 s each on 16 vCPUs (AMD EPYC, Intel Xeon).", "r²SCAN+rVV10 force constants in VASP, 4 runs (100 atoms): 386 to 781 s each on 16 vCPUs (AMD EPYC, Intel Xeon).", "r²SCAN+rVV10 elastic constants in VASP, 6 runs (100 atoms): 625 to 1,091 s each on 16 vCPUs (AMD EPYC, Intel Xeon).", "HSE06 levels in VASP, 4 runs (100 atoms): 124 to 209 s each on 16 vCPUs (AMD EPYC, Intel Xeon).", "r²SCAN optical spectrum in VASP, 4 runs (100 atoms): 389 to 542 s each on 16 vCPUs (AMD EPYC, Intel Xeon)."]}